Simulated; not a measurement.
{"formula": "Sc3FePd12", "space_group": "P4/mmm", "property": "orbital make-up of the electronic states", "method": {"name": "r²SCAN, with Löwdin's projections of the states", "program": "our DFT code", "known_error": "In our tests on 61 crystals, our DFT code and VASP agreed within 0.05 eV on a centre and 1 point on a share nine times in ten, but another choice of orbitals often changes a share by 10 to 60% of itself, and typically moves a centre by 0.1 eV, or by 0.3 for an early metal's d and 0.7 for a metal's p."}, "notes": ["Our DFT code projects the states on free atoms' orbitals, made orthogonal by Löwdin's method, and our own script averages over energy, so counts and shares are approximate.", "A shell's centre is the mean energy of the middle 80% of its filled states, over all its element's atoms, and its marks are the means around their 10% and 90% points. Its count includes its share of the bonds, so a formally empty shell has one too.", "Energies are from the Fermi level, and states are counted down to −12 eV, or −17 for Sc 3d. A shell may have gaps between its marks, so its centre is a mean and needn't be a level. Weight in a distant band can pull a mark far out, and the centre too.", "Densities of states are of both spins, and are converged to about 5%, except beside narrow peaks and in dips. Those at the Fermi level are averaged over about 0.1 eV, so beside a steep edge they take in its tail.", "The rest of the states lies in shells that aren't named, such as most elements' outer s, or in no orbital, as between the atoms. Most metals' empty p shells aren't projected on, so their neighbours' counts and shares take in part of that weight.", "The d shell of Sc is wide enough to take in part of the neighbours' states, so its weight in the filled states and at the Fermi level can be too high.", "The remaining notes are on the crystal's structure and ground state.", "r²SCAN puts the magnetic metals Cr, Fe and Co too low in energy beside many of their compounds, so one that has been made can seem unstable, most of all where that element is among its competing phases.", "r²SCAN can give a metal moments that are too large, or that the real one lacks, and can choose the wrong order."], "structure": {"cell": {"a": 3.948, "c": 15.774}, "sites": [["Sc", "1a", 0, 0, 0], ["Sc", "2g", 0, 0, 0.2534], ["Fe", "1b", 0, 0, 0.5], ["Pd", "1c", 0.5, 0.5, 0], ["Pd", "1d", 0.5, 0.5, 0.5], ["Pd", "2h", 0.5, 0.5, 0.2539], ["Pd", "4i", 0, 0.5, 0.127], ["Pd", "4i", 0, 0.5, 0.3815]], "relaxed_in": "r²SCAN", "starting_structure": "a calculated one from the Alexandria database"}, "values": {"filled_shells": {"Sc 3d": {"electrons_per_atom": 1.7, "centre_eV": -2.59, "lower_mark_eV": -4.6, "upper_mark_eV": -0.4}, "Fe 3d": {"electrons_per_atom": 6.3, "centre_eV": -4.02, "lower_mark_eV": -5.3, "upper_mark_eV": -1.2}, "Pd 4d": {"electrons_per_atom": 9.3, "centre_eV": -2.77, "lower_mark_eV": -4.5, "upper_mark_eV": -0.9}}, "states_at_the_fermi_level_per_eV_per_atom": 0.55, "mean_states_per_eV_per_atom_in_ranges_from_the_fermi_level": {"−1.5 to 0 eV": 1.07, "−0.3 to 0 eV": 0.91, "0 to 0.3 eV": 0.38, "0 to 1.5 eV": 0.36}, "shares_at_the_fermi_level_percent": {"Pd 4d": 61, "Sc 3d": 12, "Fe 3d": 5, "the rest": 22}, "states_at_the_fermi_level_per_eV_per_atom_of_its_element": {"Sc 3d": 0.35, "Fe 3d": 0.41, "Pd 4d": 0.45}}, "ground_state": {"method": "r²SCAN", "program": "our DFT code", "energy_above_hull_meV_per_atom": 8, "magnetic_order": "antiferromagnetic"}, "notes_on_the_results": {"notes": ["Within 1.5 eV of the Fermi level the density of states, per eV and atom and averaged over about 0.1 eV, is highest (1.90) at the lower end of that range. Within 1.5 eV of the Fermi level it is lowest (0.17) at the upper end of that range."]}, "run_times": {"this_property": ["Our DFT code, r²SCAN single point with density of states (32 atoms, 243 k-points, 867-point k-mesh for the density of states, spin-polarised): 6.0 min on 16 vCPUs (AMD EPYC)."]}}